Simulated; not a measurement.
{"formula": "MnNi", "space_group": "Pm-3m", "property": "plasma frequency and Fermi velocity", "method": {"name": "r²SCAN", "program": "The DFT code and BoltzTraP2 26.3.1", "known_error": "In our tests on 28 metals, its plasma frequencies missed the measured ones by 13% in the median and were mostly too high, most of all in the magnets Fe and FeSn, at 1.7 and 2.6 times the measured."}, "notes": ["BoltzTraP2 interpolated the bands from 280 irreducible k-points. The sums over the Fermi surface are at 300 K, without spin–orbit coupling. The plasma frequency is Drude's, unscreened. All electrons are taken to have one mean free path λ, which isn't calculated. Correlations that make electrons heavier are left out.", "These are the figures of the magnetic order that is given, and can change much with that order.", "The remaining notes are on the crystal's structure and ground state.", "r²SCAN can give a metal moments that are too large, or that the real one lacks, and can choose the wrong order.", "r²SCAN's large moments on Mn made several metals' volumes over 5% too large in our tests."], "values": {"plasma_frequency_eV": 6.34, "rms_fermi_velocity_1e5_m_per_s": 6.19, "resistivity_times_mean_free_path_1e-16_ohm_m2": 9.98, "spin_polarisation_of_current_percent": 80}, "structure": {"cell": {"a": 2.921}, "sites": [["Mn", "1a", 0, 0, 0], ["Ni", "1b", 0.5, 0.5, 0.5]], "relaxed_in": "r²SCAN", "starting_structure": "a calculated one from the Materials Project"}, "ground_state": {"method": "r²SCAN", "program": "dft", "energy_above_hull_meV_per_atom": 0, "magnetic_order": "ferromagnetic"}, "notes_on_the_results": {"notes": ["The mean plasma frequency is 6.02 eV for the majority spin and 1.98 eV for the minority spin, which add in squares. In these sums the two spins have 0.15 and 0.35 states per eV and atom, with root-mean-square velocities of 10.7 and 2.32 × 10⁵ m/s. With one relaxation time, the current's spin polarisation is 80%, in favour of the majority spin."]}, "run_times": {"this_property": ["r²SCAN single point with band energies, 3 runs (2 atoms, 8,788 k-points, spin-polarised): from 21 s (bands at 110 k-points) to 26 s (bands at 320 k-points) on 4 vCPUs (Intel Xeon), summing to 72 s.", "BoltzTraP2, band interpolation and Boltzmann transport, 2 runs (2 atoms, 4 bands): 10 s (280 irreducible k-points) and 11 s (110 irreducible k-points) on 4 vCPUs (Intel Xeon).", "Together these used 6.2 vCPU-minutes."]}}